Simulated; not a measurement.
{"formula": "Ba2ZrMoO6", "space_group": "I4/mmm", "property": "magnetic ground state among collinear orders", "method": {"name": "r²SCAN+U (U = 2.7 eV on Mo)", "program": "dft", "known_error": "On oxides and halides with a U in our tests, it told rightly whether a magnet has a net moment or is an antiferromagnet in 158 of 184, missed measured ordered moments by 0.3 μB on average, and gave an order to 10 of 11 that really have none. Its competing phases and elements may have used one too. Put on one zero, their energies agreed within 0.13 meV per atom in nine of ten, but about one magnetic run in fifty ended in another state."}, "notes": ["The moments are spins alone, and a site's is that within a sphere whose radius is about 0.4 of its atom's shortest bond. That holds only a third to three quarters of a 4d or 5d ion's spin.", "The gap in r²SCAN+U may be too narrow, but a U on Mo or W can also open a gap in a crystal that is really a metal.", "With a U, an order of the d orbitals can distort a crystal far more than it really does."], "caution": "Some of these results are doubtful; see the notes after them.", "structure": {"cell": {"a": 5.826, "c": 8.394}, "sites": [["Ba", "4d", 0, 0.5, 0.25], ["Zr", "2a", 0, 0, 0], ["Mo", "2b", 0, 0, 0.5], ["O", "4e", 0, 0, 0.2487], ["O", "8h", 0.2553, 0.2553, 0]], "relaxed_in": "r²SCAN+U (U = 2.7 eV on Mo)", "starting_structure": "a calculated one from the Alexandria database"}, "values": {"magnetic_order": "antiferromagnetic", "kind_of_order_is_decided_in_this_method": true, "net_moment_μB_per_formula_unit": 0.0, "site_moments_μB": {"Mo": [1.07, -1.07]}, "list_of_orders": [{"order": "the ground state's order (spins opposed in 2/3 of the Mo–Mo pairs at 5.84 Å and 2/3 at 5.89 Å)", "energy_meV_per_magnetic_atom": -23}, {"order": "spins opposed in 2/3 of the Mo–Mo pairs at 5.84 Å and half at 5.89 Å", "energy_meV_per_magnetic_atom": -20}, {"order": "spins opposed in 2/3 of the Mo–Mo pairs at 5.84 Å and 1/3 at 5.89 Å", "energy_meV_per_magnetic_atom": -18.9}, {"order": "spins opposed in 1/3 of the Mo–Mo pairs at 5.84 Å and 5/6 at 5.89 Å", "energy_meV_per_magnetic_atom": -18.6}, {"order": "parallel spins", "energy_meV_per_magnetic_atom": 0}]}, "ground_state": {"method": "r²SCAN+U", "program": "dft", "energy_above_hull_meV_per_atom": 2}, "notes_on_the_results": {"notes": ["By their coarse meshes of k-points, the list's energies can be several meV off.", "The crystal's relaxation began in space group Fm-3m with 10 atoms in the primitive cell, and didn't keep that symmetry.", "Spins are parallel out to 5.83 Å, and opposed in all of the Mo–Mo pairs at 5.88 Å and in none at 8.24 Å. The spins form alternating (001) layers, 4.2 Å apart. In the usual cubic axes of the undistorted crystal, they are (100) layers.", "This is the lowest state found from eight collinear starts. The list's distances and energies, per Mo, are from rougher runs with fewer k-points, on the structure to which parallel spins first relaxed. With the two compared states relaxed and with the full k-points, this state lies 49 meV per Mo below parallel spins. The list leaves out further states, from −16.4 up.", "This order ends lower than in the list, after a relaxation that strains the crystal by up to 1.4%.", "Parallel spins gain 14.5 meV per Mo by a distortion that changes the crystal's symmetry, to which an opposed order led, and the comparison allows for that.", "The electrons with a U may settle in several states, and this is the lowest that a search found in this cell. The orbitals with a U have less symmetry than the starting structure, and the atoms were free to follow. A run that starts from free atoms' orbitals, with high parallel spins, ends instead in a metal. That lies 15 meV per atom above the lowest state that a search of the orbitals finds, with both on a starting guess that a learned potential had relaxed and DFT hadn't."]}}